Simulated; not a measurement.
{"formula": "K2Zn3(SeO3)4", "space_group": "C2/c", "property": "relaxed structure and formation energy", "method": {"name": "r²SCAN", "program": "dft", "known_error": "On oxides and halides in our tests, it missed measured formation enthalpies by 0.07 eV per atom and volumes by 1% on average. Its competing phases and elements may have used any of our builds. Put on one zero, their energies agreed within 0.13 meV per atom in nine of ten, but about one magnetic run in fifty ended in another state."}, "notes": ["A learned potential took the relaxation's first steps, and DFT finished it. No distortion of lower symmetry was looked for, except any that an order of spins or orbitals brings, so the crystal may be unstable against one.", "The hull is built from a list of measured and predicted phases of these elements, in the same method. Most of those were relaxed by a learned potential and then loosely by DFT, which in a few left the potential's cell as it was.", "A label such as Zn1 counts that element's sites, in the structure's order.", "The formation energy is relative to bcc K, hcp Zn, trigonal Se and O₂ molecules.", "The gap in r²SCAN is typically 20 to 30% too narrow, by our tests."], "values": {"formation_energy_eV_per_atom": -1.333, "energy_above_hull_meV_per_atom": 0, "cohesive_energy_eV_per_atom": 3.73, "band_gap_eV": 4.64, "gap_is_direct": true, "least_direct_gap_eV": 4.64, "density_g_per_cm3": 3.83, "volume_Å3_per_atom": 16.14, "magnetic_order": "none", "dimensions_of_bonding": 3, "is_polar": false, "nearest_neighbours_Å": {"Se–O": 1.69, "Zn–O": 1.95, "K–O": 2.7}, "neighbours": {"K": "7 O at 2.70 to 3.01 Å", "Zn1": "6 O (2 at 2.05, 2 at 2.06 and 2 at 2.33 Å) [ZnO₆ octahedron, uneven bonds, angles 69 to 106°]", "Zn2": "4 O (2 at 1.95, 1 at 1.96 and 1 at 1.97 Å) [ZnO₄ tetrahedron, angles 94 to 129°]", "Se1 and Se2": "3 O at 1.69 to 1.73 Å [SeO₃ trigonal pyramid]", "O1, O2, O5 and O6": "1 Se at 1.69 to 1.71 Å, 1 Zn at 1.95 to 2.06 Å (Se–O–Zn 103 to 121°) and 1 K at 2.70 to 2.90 Å", "O3": "1 Se at 1.71 Å, 1 Zn at 1.95 Å (Se–O–Zn 122°) and 2 K at 2.72 and 3.01 Å", "O4": "1 Se at 1.73 Å, 2 Zn at 1.96 and 2.33 Å and 1 K at 2.93 Å"}, "shortest_distances_of_other_pairs_Å": {"K–Zn": 3.56, "Zn–Zn": 3.61}, "lowest_mixture_of_other_formulas": [{"formula": "K2Zn(SeO3)2", "space_group": "R-3m", "share_of_atoms": 0.524, "formation_energy_eV_per_atom": -1.439, "structure_is_by_analogy": true}, {"formula": "ZnSeO3", "space_group": "Pbca", "share_of_atoms": 0.476, "formation_energy_eV_per_atom": -1.193, "structure_is_from": "the Materials Project"}], "energy_above_that_mixture_meV_per_atom": -10}, "measured": ["Measured: density 3.89 g/cm³ (calculated from X-ray cell).", "Measured on K2Zn3Se4O12 (P21/c): volume 16.41 Å³/atom (273 K, diffraction)."], "structure": {"cell": {"a": 11.438, "b": 8.662, "c": 13.706, "beta": 93.16}, "sites": [["K", "8f", 0.2115, 0.01, 0.4812], ["Zn", "4e", 0, 0.005, 0.25], ["Zn", "8f", 0.0264, 0.3484, 0.3989], ["Se", "8f", 0.0204, 0.3025, 0.6308], ["Se", "8f", 0.1975, 0.216, 0.2208], ["O", "8f", 0.0645, 0.1452, 0.8549], ["O", "8f", 0.082, 0.4363, 0.9073], ["O", "8f", 0.0872, 0.2669, 0.5246], ["O", "8f", 0.1131, 0.2021, 0.3215], ["O", "8f", 0.1353, 0.3629, 0.1526], ["O", "8f", 0.1386, 0.0569, 0.166]], "relaxed_in": "r²SCAN", "before_relaxation": {"source": "a calculated one from the Materials Project", "space_group": "C2/c", "cell": {"a": 11.615, "b": 8.835, "c": 14.013, "beta": 93.35}, "sites": [["K", "8f", 0.2098, 0.0075, 0.4831], ["Zn", "4e", 0, 0.0006, 0.25], ["Zn", "8f", 0.0254, 0.3485, 0.3981], ["Se", "8f", 0.0208, 0.3024, 0.629], ["Se", "8f", 0.1975, 0.2191, 0.2221], ["O", "8f", 0.0655, 0.1464, 0.8544], ["O", "8f", 0.0814, 0.4365, 0.9081], ["O", "8f", 0.0846, 0.2631, 0.5228], ["O", "8f", 0.1175, 0.2058, 0.324], ["O", "8f", 0.1355, 0.3663, 0.1543], ["O", "8f", 0.1371, 0.0604, 0.1679]]}}, "notes_on_the_results": {"notes": ["Through its 6 O, Zn1 shares edges with 2 Se, and corners with 2 Zn (Zn–O–Zn 115°) and 2 Se. Through its 4 O, Zn2 shares corners with 1 Zn (Zn–O–Zn 115°) and 4 Se. Through its 3 O, Se1 shares corners with 3 Zn. Through its 3 O, Se2 shares an edge with 1 Zn, and corners with 2 Zn. That count leaves out K.", "Another structure of this formula, in space group P2_1/c, lies 2 meV per atom above the crystal, which counts as a tie, and its volume is about 3% larger.", "The relaxed crystal is itself among the listed phases, one from the Materials Project, and the Materials Project or the COD lists a sample in its space group.", "No moments survive from a start with parallel spins.", "The band gap is direct, at the zone-boundary point k = (1, 0, 0). The valence bands are as high at a point near k = (1, 0.17, 0), to within 0.01 eV. The conduction bands are as low at a point near k = (0.63, 0, −0.23), to within 0.01 eV. Here k is in the reciprocal axes of the conventional cell."]}, "run_times": {"relaxation_and_ground_state": ["The learned potential PET-MAD, first guess at the structure, which DFT may not use (42 atoms): 15 s on 4 vCPUs (AMD EPYC).", "r²SCAN single point, 2 runs (42 atoms): 16 s (16 k-points, spin-polarised) and 16 s (64 k-points) on 16 vCPUs (AMD EPYC).", "r²SCAN relaxation (42 atoms, 16 k-points, 6 steps): 15 s on 16 vCPUs (AMD EPYC).", "r²SCAN single point with band energies, 2 runs (42 atoms, 16 k-points): 14 s (bands at 16 k-points) and 28 s (bands at 52 k-points) on 16 vCPUs (AMD EPYC).", "Together these used 25 vCPU-minutes."]}}